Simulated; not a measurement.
{"formula": "La3Rh2IrSn3", "space_group": "P-62m", "property": "optical response and colour of a metal", "method": {"name": "r²SCAN", "program": "dft", "known_error": "In our tests on 21 metals, its reflectance near 633 nm missed the measured one by 4 percentage points in the median, but by 19 to 28 in copper, TiN and AuAl₂, and in an earlier test by 38 in VN."}, "notes": ["The spectrum is that of independent particles, without local fields or spin–orbit coupling. The free electrons' damping isn't calculated, but taken as 0.1 eV. The transitions between bands are smeared by 0.1 eV, and their lifetimes, which would smooth peaks and dips, are left out.", "A reflectance is a flat surface's at normal incidence, and the colour is that of its mirror reflection in daylight. They and ε are means over polarisations. The film is free-standing and has that mean ε, and the sunlight is AM1.5G. The sphere is far smaller than the wavelength, and a value for a range is a mean over photon energy. The dip is the lowest clear local minimum from 390 to 750 nm, and its place is only rough.", "r²SCAN misplaces the f levels of La, so the transitions from or to them are unreliable.", "The lowest plasmon is taken as the first energy at which ε₁ rises through zero with an ε₂ under 2, or under 5 if that zero is sharp. The strongest peak of energy loss can lie far higher. Over 8 eV ε₁ often grazes zero, so the plasmon can be many eV wide, and another zero could have counted. Its energy hasn't been tested against measurement."], "structure": {"cell": {"a": 7.523, "c": 4.237}, "sites": [["La", "3f", 0.4153, 0, 0], ["Rh", "2d", "1/3", "2/3", 0.5], ["Ir", "1a", 0, 0, 0], ["Sn", "3g", 0.7546, 0, 0.5]], "relaxed_in": "r²SCAN", "starting_structure": "a calculated one from the Open Quantum Materials Database"}, "values": {"unscreened_plasma_energy_of_free_electrons_eV": 2.73, "polarisation_of_plasmon_and_onset": "none, as they are those of the mean ε", "lowest_plasmon_eV": 13.34, "interband_onset_eV": null, "reflectance_percent": {"450 nm": 51, "550 nm": 49, "633 nm": 47, "650 nm": 48}, "permittivity_at_633_nm": {"ε1": 7.4, "ε2": 18}, "dip_in_reflectance": {"wavelength_nm": 600, "reflectance_percent": 46}, "interband_ε2": {"0.5 eV": 42, "0.75 eV": 22, "1 eV": 17, "1.25 eV": 16, "1.5 eV": 17, "2 eV": 17, "3 eV": 15, "5 eV": 12}, "colour_CIELAB": {"L*": 75, "a*": -3, "b*": -2, "C*": 3}, "sunlight_absorbed_by_an_opaque_piece_percent": 50, "daylight_through_a_10_nm_film_percent": 23, "width_of_hyperbolic_range_eV": 0.0, "absorption_of_a_small_sphere_in_water_um2_per_um3": {"400 to 700 nm": 12, "700 to 1350 nm": 5.6}, "mean_interband_ε2_from_800_to_2500_nm": 21}, "ground_state": {"method": "r²SCAN", "program": "dft", "energy_above_hull_meV_per_atom": 2, "magnetic_order": "none"}, "notes_on_the_results": {"notes": ["The free electrons' plasma energy is 2.73 eV (2.7 across c and 2.8 along c). The mean ε₁ first rises through zero at 0.96 eV, but with an ε₂ of 19 that is too damped to count as a plasmon. The lowest zero that is sharp, or has little loss, is the plasmon at 13.34 eV.", "Up to 8 eV, the mean ε₂ of the transitions between bands has a local peak of 21 at 2.4 eV. It is already over 1 at 0.3 eV, the lowest energy that is looked at, so no onset is given. A clear window, in which it stays under 1 just above the plasmon, is looked for only where the plasmon lies under 5 eV.", "The absorption of a small sphere of it in water has no strong, clear peak between 0.5 and 5 eV, but rises to 45 μm² per μm³ by 5 eV. The sphere's plasmon needs ε₁ near −3.5 and a small ε₂.", "From 3.38 eV to 3.72 eV, ε₁ is negative for one polarisation and positive for another, and that is the widest of several such stretches. But to count as hyperbolic it has to be larger in size than ε₂ in both, and no such range is 0.05 eV wide. Within that stretch it comes nearest at 3.60 eV, where ε is 2.6 + 13i across c and −0.75 + 13i along c."]}, "run_times": {"this_property": ["r²SCAN single point with independent-particle optics (9 atoms, 360 k-points, 110 empty bands, k·p interpolation between the k-points): 71 min on 4 vCPUs (AMD EPYC)."]}}